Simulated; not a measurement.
{"formula": "La3Y2Se6", "space_group": "R-3m", "property": "plasma frequency and Fermi velocity", "method": {"name": "r²SCAN+rVV10", "program": "The DFT code and BoltzTraP2 26.3.1", "known_error": "In our tests on 28 metals, its plasma frequencies missed the measured ones by 13% in the median and were mostly too high, most of all in the magnets Fe and FeSn, at 1.7 and 2.6 times the measured."}, "notes": ["BoltzTraP2 interpolated the bands from 1500 irreducible k-points. The sums over the Fermi surface are at 300 K, without spin–orbit coupling. The plasma frequency is Drude's, unscreened. All electrons are taken to have one mean free path λ, which isn't calculated. Correlations that make electrons heavier are left out."], "structure": {"cell": {"a": 4.2, "c": 61.075}, "sites": [["La", "3a", 0, 0, 0], ["La", "6c", 0, 0, 0.2749], ["Y", "6c", 0, 0, 0.4526], ["Se", "6c", 0, 0, 0.0895], ["Se", "6c", 0, 0, 0.1925], ["Se", "6c", 0, 0, 0.363]], "relaxed_in": "r²SCAN+rVV10", "starting_structure": "a calculated one from the Alexandria database"}, "values": {"plasma_frequency_eV": 2.94, "rms_fermi_velocity_1e5_m_per_s": 5.14, "resistivity_times_mean_free_path_1e-16_ohm_m2": 31.3, "lowest_plasma_frequency_eV": 0.29, "highest_plasma_frequency_eV": 3.6, "resistivity_times_mean_free_path_along_best_axis_1e-16_ohm_m2": 21.0, "resistivity_times_mean_free_path_along_worst_axis_1e-16_ohm_m2": null}, "ground_state": {"method": "r²SCAN+rVV10", "program": "dft", "energy_above_hull_meV_per_atom": 74, "magnetic_order": "none"}, "notes_on_the_results": {"notes": ["The plasma frequency is 3.60 eV in the ab plane and 0.29 along c, with a root mean square of 2.94. On their own k-mesh, these sums have 0.36 states per eV and atom at the Fermi level.", "The resistivity times λ is 21.0 × 10⁻¹⁶ Ω m² in the ab plane and 2200 along c, with a harmonic mean of 31.3. A product of over 999 isn't given as a value, since it is only rough, and the k-mesh's noise can make it far too low."]}, "run_times": {"this_property": ["r²SCAN+rVV10 single point with band energies, 7 runs (11 atoms, 196 k-points): from 9 s (bands at 111 k-points) to 2.7 min (bands at 1,500 k-points) on 16 vCPUs, summing to 5.2 min.", "BoltzTraP2, band interpolation and Boltzmann transport, 4 runs (11 atoms, 4 bands): from 4 s (32 irreducible k-points) to 14 s (1,500 irreducible k-points) on 4 vCPUs (AMD EPYC), summing to 27 s.", "Together these used 84 vCPU-minutes."]}}